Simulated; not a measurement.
{"material": "NbIr₃ on GaN(10-10)", "family": "contacts to nitride semiconductors", "design": {"semiconductor": "GaN", "face": "(10-10)", "contact": "NbIr3"}, "name": "NbIr₃ on GaN(10-10)", "semiconductor": "GaN", "semiconductor_face": "(10-10)", "contact": "NbIr3", "contact_structure": "relaxed from COD 1538111", "contact_space_group": "Pm-3m", "spin": "none, so any magnetic order is left out", "terminating_element": null, "segregated_element": null, "method": "Periodic cells of alternating semiconductor and contact, each with two interfaces and its own orientation of the contact, which takes the strain. The learned potential PET-MAD chose each cell's endings and arrangement. Our DFT code then relaxed all but the semiconductor's middle in r²SCAN (PAW, 480 eV). A barrier joins r²SCAN's Fermi level to the bulk's HSE06 band edges through the electrostatic potential in that middle, with spin–orbit coupling in the valence edge. It and the interface energy are means of the cell's two interfaces. The interface energy is against the bulk semiconductor and the strained contact, whose strain energy is the learned potential's, at the chemical potentials given, which are in the middle of any range that is left free, and against the pure element for any added atoms. That with no reservoir has each cell at the potentials that favour it least, of those that the two crystals allow. A relaxation has settled once its forces are under 0.12 eV/Å and the next step promises under 0.03 eV, or once they are under 0.35 eV/Å and two steps have gained under 0.03 eV.", "check_against_measurements": {"summary": "This method failed its comparison with measurements on such contacts. Against published electron barriers of 13 contacts on GaN and AlN, it was 1.16 eV off (root mean square), though studies of n-type and p-type layers differ by more than that among themselves. Within one study, the difference between two contacts was 1.00 eV off, which is worse than the 0.42 eV of predicting none. AlGaN₂, BN, most compounds and interface energies are unchecked. That comparison came before the search was made to favour stoichiometric faces, and a rerun of most of its cases was still worse than predicting none. The calculated gaps of GaN and AlN are 3.15 and 5.61 eV, against a measured 3.43 (Liu et al., MRS Proceedings) and 6.02 (Physical Review B 82, 075208, 2010). So these values are this method's, and aren't known to be a real contact's.", "properties": {}}, "notes": ["with one cell, the barrier is that of the arrangement found, and another search could give a different one", "every interface is clean and at 0 K; the search lets the outer 3 to 4 Å of each crystal mix, which for a reactive metal can take up most or all of the contact, as that may be only 11 Å thick", "the search is short and can miss the lowest arrangement, and the barriers have no image lowering or band bending", "the k-mesh is shifted to leave out the zone's centre, so states at a band's very edge aren't sampled; a negative barrier means that the Fermi level lies in the band, and its size is rough", "VASP supplied the band edges' small steps from the k-mesh to the true extrema, and the spin–orbit shift", "in choosing the cells, any more or less N than a stoichiometric face has was priced at whichever end of the semiconductor's range of chemical potentials favours it least"], "electron_barrier_eV": 0.85, "hole_barrier_eV": 2.3, "hse06_band_gap_eV": 3.15, "interface_energy_J_per_m2": 2.47, "interface_energy_with_no_reservoir_J_per_m2": 2.68, "values_are": "means over the cells", "cells_without_a_result": 0, "barrier_standard_error_eV": 0.27, "barrier_standard_error_is": "from the 0.27 eV by which such a contact's cells usually scatter", "chemical_potentials_against_the_elements_eV": {"Ga": -0.65, "N": -0.65, "Nb": -1.35, "Ir": -0.45}, "cells": [{"contact_face": "(111)", "contact_strains_percent": [0.1, -5.8], "area_angstrom2": 49.7, "formula": "Ga46Ir36N44Nb12", "electron_barrier_eV": 0.85, "hole_barrier_eV": 2.3, "interface_energy_J_per_m2": 2.47, "k_mesh": [6, 4, 1], "largest_force_eV_per_angstrom": 0.07, "relaxation_settled": true, "thickest_mixed_layer_angstrom": 0.0, "contact_atoms": 48, "contact_atoms_over_3.6_angstrom_from_the_semiconductors": 32, "structure_from_the_learned_potential": {"lattice_angstrom": [[0.0, 5.194, 0.0], [-9.565, 0.0, 0.0], [-1.699, 2.585, 35.344]], "species": ["Nb", "Nb", "Ir", "Ir", "Ir", "Ir", "Ir", "Ir", "Ir", "Ir", "Ir", "Ir", "Ir", "Nb", "Ir", "Nb", "N", "Ga", "Ga", "Ga", "N", "Ga", "Ga", "N", "N", "N", "N", "N", "Ga", "Ga", "Ga", "Ga", "N", "Ga", "N", "Ga", "N", "Ga", "N", "Ga", "N", "Ga", "N", "Ga", "N", "Ga", "N", "Ga", "N", "Ga", "N", "Ga", "N", "Ga", "N", "Ga", "N", "Ga", "N", "Ga", "N", "Ga", "N", "Ga", "N", "Ga", "N", "Ga", "N", "Ga", "N", "Ga", "N", "Ga", "N", "Ga", "N", "Ga", "N", "Ga", "Ga", "Ga", "N", "N", "N", "N", "Ga", "N", "N", "Ga", "Ga", "Ga", "Ga", "Ga", "N", "N", "N", "N", "N", "Ga", "Ga", "N", "Ga", "Ga", "Ga", "N", "Nb", "Ir", "Nb", "Ir", "Ir", "Ir", "Ir", "Ir", "Ir", "Ir", "Ir", "Ir", "Ir", "Ir", "Nb", "Nb", "Nb", "Nb", "Ir", "Ir", "Ir", "Ir", "Ir", "Ir", "Nb", "Nb", "Ir", "Ir", "Ir", "Ir", "Ir", "Ir"], "cartesian_positions_angstrom": [[-7.979, 0.308, -12.929], [-3.276, 2.914, -12.911], [-5.651, 1.612, -12.879], [-3.209, 0.312, -12.908], [-0.838, 4.222, -12.902], [-0.825, 1.598, -12.886], [-7.977, 2.909, -12.874], [-5.632, 4.196, -12.822], [-1.658, 2.929, -10.759], [-4.14, 1.591, -10.708], [-8.742, 4.234, -10.666], [-8.71, 1.604, -10.664], [-4.092, 4.237, -10.608], [-1.663, 0.326, -10.448], [-6.408, 0.328, -10.423], [-6.387, 2.966, -9.611], [-0.048, 0.336, -9.174], [-0.18, 2.837, -8.876], [-3.162, 2.721, -8.853], [-6.379, 0.097, -7.741], [-6.38, 3.184, -7.576], [-3.207, 5.233, -7.422], [-9.531, 5.232, -7.263], [-9.575, 3.273, -7.108], [-3.183, 3.309, -7.092], [-4.834, 0.641, -6.55], [-7.884, 0.638, -6.496], [-1.611, 0.66, -6.437], [-7.898, 2.585, -6.443], [-4.847, 2.591, -6.445], [-1.61, 2.59, -6.275], [-4.798, 0.006, -4.648], [-4.808, 3.234, -4.622], [-1.602, 0.005, -4.566], [-1.593, 3.263, -4.511], [-7.946, 0.002, -4.618], [-7.951, 3.235, -4.622], [-6.377, 2.599, -3.682], [-6.377, 0.642, -3.682], [-3.188, 2.599, -3.682], [-3.188, 0.642, -3.682], [0.0, 2.599, -3.682], [0.0, 0.642, -3.682], [-3.188, 0.002, -1.841], [-3.188, 3.239, -1.841], [0.0, 0.002, -1.841], [0.0, 3.239, -1.841], [-6.377, 0.002, -1.841], [-6.377, 3.239, -1.841], [-4.783, 2.599, -0.92], [-4.783, 0.642, -0.92], [-1.594, 2.599, -0.92], [-1.594, 0.642, -0.92], [-7.971, 2.599, -0.92], [-7.971, 0.642, -0.92], [-1.594, 0.002, 0.92], [-1.594, 3.239, 0.92], [-7.971, 0.002, 0.92], [-7.971, 3.239, 0.92], [-4.783, 0.002, 0.92], [-4.783, 3.239, 0.92], [-3.188, 2.599, 1.841], [-3.188, 0.642, 1.841], [0.0, 2.599, 1.841], [0.0, 0.642, 1.841], [-6.377, 2.599, 1.841], [-6.377, 0.642, 1.841], [0.0, 0.002, 3.682], [0.0, 3.239, 3.682], [-6.377, 0.002, 3.682], [-6.377, 3.239, 3.682], [-3.188, 0.002, 3.682], [-3.188, 3.239, 3.682], [-1.591, 2.6, 4.6], [-1.595, 0.644, 4.597], [-7.979, 2.602, 4.597], [-7.982, 0.647, 4.591], [-4.775, 2.601, 4.598], [-4.773, 0.646, 4.592], [-8.009, 5.198, 6.408], [-1.593, 5.192, 6.414], [-4.748, 5.197, 6.411], [-1.583, 3.24, 6.458], [-8.004, 3.242, 6.462], [-4.752, 3.239, 6.466], [-6.381, 0.66, 7.227], [-6.384, 2.602, 7.308], [-3.155, 0.637, 7.372], [-0.035, 0.637, 7.376], [-3.148, 2.595, 7.395], [-0.022, 2.597, 7.42], [-6.388, 5.194, 8.995], [-0.066, 5.184, 9.193], [-3.121, 5.18, 9.192], [-6.388, 3.262, 9.18], [-3.098, 3.232, 9.275], [-0.045, 3.233, 9.31], [-4.8, 0.681, 9.839], [-7.964, 0.71, 9.857], [-4.755, 2.634, 10.028], [-7.973, 2.638, 10.161], [-1.596, 0.577, 10.325], [-1.575, 2.688, 10.503], [-7.911, 0.053, 11.588], [-4.944, 0.24, 11.61], [-4.876, 2.893, 11.955], [-1.632, 0.336, 12.35], [-1.619, 2.9, 13.157], [-6.514, 2.894, 13.222], [-3.919, 4.167, 13.362], [-8.902, 1.598, 13.377], [-3.934, 1.613, 13.368], [-8.93, 4.167, 13.461], [-6.437, 0.305, 13.492], [-2.415, 4.195, 15.566], [-2.419, 1.576, 15.565], [-4.86, 2.891, 15.61], [-0.066, 0.289, 15.626], [-7.228, 1.601, 15.65], [-7.233, 4.175, 15.654], [-4.794, 0.291, 15.645], [-0.077, 2.872, 15.675], [-3.248, 2.89, 17.782], [-8.061, 0.295, 17.849], [-5.66, 1.595, 17.909], [-0.874, 4.193, 17.906], [-3.246, 0.294, 17.908], [-8.041, 2.891, 17.933], [-5.655, 4.185, 17.92], [-0.871, 1.584, 17.93], [-1.688, 0.297, 20.246], [-6.494, 2.889, 20.285], [-4.082, 4.188, 20.162], [-8.871, 1.591, 20.171], [-1.705, 2.895, 20.155], [-6.498, 0.296, 20.155], [-4.081, 1.597, 20.149], [-8.875, 4.194, 20.163]]}, "structure_relaxed_in_r2scan": {"lattice_angstrom": [[0.0, 5.194, 0.0], [-9.565, 0.0, 0.0], [-1.738, 2.555, 35.329]], "species": ["Nb", "Nb", "Ir", "Ir", "Ir", "Ir", "Ir", "Ir", "Ir", "Ir", "Ir", "Ir", "Ir", "Nb", "Ir", "Nb", "N", "Ga", "Ga", "Ga", "N", "Ga", "Ga", "N", "N", "N", "N", "N", "Ga", "Ga", "Ga", "Ga", "N", "Ga", "N", "Ga", "N", "Ga", "N", "Ga", "N", "Ga", "N", "Ga", "N", "Ga", "N", "Ga", "N", "Ga", "N", "Ga", "N", "Ga", "N", "Ga", "N", "Ga", "N", "Ga", "N", "Ga", "N", "Ga", "N", "Ga", "N", "Ga", "N", "Ga", "N", "Ga", "N", "Ga", "N", "Ga", "N", "Ga", "N", "Ga", "Ga", "Ga", "N", "N", "N", "N", "Ga", "N", "N", "Ga", "Ga", "Ga", "Ga", "Ga", "N", "N", "N", "N", "N", "Ga", "Ga", "N", "Ga", "Ga", "Ga", "N", "Nb", "Ir", "Nb", "Ir", "Ir", "Ir", "Ir", "Ir", "Ir", "Ir", "Ir", "Ir", "Ir", "Ir", "Nb", "Nb", "Nb", "Nb", "Ir", "Ir", "Ir", "Ir", "Ir", "Ir", "Nb", "Nb", "Ir", "Ir", "Ir", "Ir", "Ir", "Ir"], "cartesian_positions_angstrom": [[-7.982, 0.327, -12.882], [-3.281, 2.931, -12.844], [-5.647, 1.63, -12.883], [-3.22, 0.329, -12.916], [-0.843, 4.232, -12.888], [-0.829, 1.62, -12.887], [-7.994, 2.928, -12.9], [-5.632, 4.218, -12.85], [-1.646, 2.932, -10.744], [-4.158, 1.613, -10.7], [-8.774, 4.256, -10.661], [-8.703, 1.619, -10.652], [-4.076, 4.25, -10.598], [-1.628, 0.333, -10.491], [-6.402, 0.307, -10.395], [-6.382, 2.943, -9.572], [-0.034, 0.352, -9.171], [-0.17, 2.836, -8.862], [-3.128, 2.703, -8.85], [-6.377, 0.11, -7.766], [-6.38, 3.177, -7.569], [-3.214, 5.247, -7.472], [-9.538, 5.239, -7.268], [-9.574, 3.287, -7.091], [-3.184, 3.313, -7.093], [-4.836, 0.641, -6.541], [-7.89, 0.642, -6.494], [-1.612, 0.669, -6.433], [-7.902, 2.583, -6.438], [-4.839, 2.588, -6.442], [-1.613, 2.598, -6.275], [-4.798, 0.007, -4.661], [-4.808, 3.238, -4.611], [-1.604, 0.008, -4.584], [-1.593, 3.264, -4.501], [-7.944, 0.004, -4.629], [-7.949, 3.238, -4.61], [-6.377, 2.599, -3.682], [-6.377, 0.642, -3.682], [-3.188, 2.599, -3.682], [-3.188, 0.642, -3.682], [0.0, 2.599, -3.682], [0.0, 0.642, -3.682], [-3.188, 0.002, -1.841], [-3.188, 3.239, -1.841], [0.0, 0.002, -1.841], [0.0, 3.239, -1.841], [-6.377, 0.002, -1.841], [-6.377, 3.239, -1.841], [-4.783, 2.599, -0.92], [-4.783, 0.642, -0.92], [-1.594, 2.599, -0.92], [-1.594, 0.642, -0.92], [-7.971, 2.599, -0.92], [-7.971, 0.642, -0.92], [-1.594, 0.002, 0.92], [-1.594, 3.239, 0.92], [-7.971, 0.002, 0.92], [-7.971, 3.239, 0.92], [-4.783, 0.002, 0.92], [-4.783, 3.239, 0.92], [-3.188, 2.599, 1.841], [-3.188, 0.642, 1.841], [0.0, 2.599, 1.841], [0.0, 0.642, 1.841], [-6.377, 2.599, 1.841], [-6.377, 0.642, 1.841], [0.0, 0.002, 3.682], [0.0, 3.239, 3.682], [-6.377, 0.002, 3.682], [-6.377, 3.239, 3.682], [-3.188, 0.002, 3.682], [-3.188, 3.239, 3.682], [-1.591, 2.6, 4.608], [-1.594, 0.644, 4.59], [-7.98, 2.602, 4.606], [-7.982, 0.647, 4.587], [-4.775, 2.601, 4.606], [-4.772, 0.646, 4.586], [-8.007, 5.201, 6.414], [-1.591, 5.193, 6.415], [-4.746, 5.199, 6.413], [-1.58, 3.241, 6.455], [-8.002, 3.245, 6.459], [-4.751, 3.242, 6.461], [-6.376, 0.667, 7.217], [-6.383, 2.609, 7.324], [-3.151, 0.643, 7.359], [-0.035, 0.644, 7.364], [-3.146, 2.599, 7.405], [-0.018, 2.601, 7.438], [-6.385, 5.211, 9.0], [-0.055, 5.191, 9.195], [-3.118, 5.182, 9.19], [-6.378, 3.28, 9.166], [-3.1, 3.24, 9.269], [-0.042, 3.244, 9.309], [-4.79, 0.699, 9.832], [-7.96, 0.734, 9.836], [-4.758, 2.649, 10.031], [-7.963, 2.67, 10.206], [-1.595, 0.584, 10.314], [-1.578, 2.7, 10.527], [-7.878, 0.071, 11.572], [-4.921, 0.267, 11.616], [-4.852, 2.882, 11.959], [-1.614, 0.316, 12.315], [-1.603, 2.885, 13.166], [-6.5, 2.883, 13.224], [-3.907, 4.163, 13.342], [-8.891, 1.576, 13.386], [-3.929, 1.619, 13.378], [-8.904, 4.159, 13.441], [-6.432, 0.292, 13.482], [-2.441, 4.184, 15.595], [-2.442, 1.577, 15.603], [-4.859, 2.883, 15.612], [-0.075, 0.281, 15.618], [-7.235, 1.591, 15.638], [-7.234, 4.167, 15.651], [-4.805, 0.283, 15.587], [-0.092, 2.871, 15.622], [-3.272, 2.881, 17.81], [-8.083, 0.285, 17.857], [-5.682, 1.582, 17.894], [-0.893, 4.184, 17.903], [-3.28, 0.285, 17.905], [-8.072, 2.881, 17.914], [-5.679, 4.18, 17.901], [-0.892, 1.579, 17.92], [-1.721, 0.286, 20.206], [-6.526, 2.879, 20.247], [-4.114, 4.18, 20.167], [-8.896, 1.582, 20.171], [-1.722, 2.884, 20.161], [-6.515, 0.284, 20.156], [-4.115, 1.586, 20.15], [-8.902, 4.184, 20.161]]}}], "notes_on_the_results": {"notes": ["the search could add or remove atoms at the chemical potentials given, as if from a reservoir, and the interface energy includes what that gained; had the two crystals been their only source, with pure elements left over, the same cells would give 2.68 J/m², or less if those elements reacted in turn"]}, "run_times": ["structure search with the learned potential PET-MAD (138 atoms): 819 s on 16 vCPUs (AMD EPYC).", "r²SCAN relaxation in our DFT code (138 atoms): 264 s on 16 vCPUs (AMD EPYC).", "r²SCAN single point in our DFT code (138 atoms): 1,085 s on 16 vCPUs (AMD EPYC)."]}